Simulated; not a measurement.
{"formula": "PtGeS", "space_group": "Pca2_1", "property": "Bader charges", "method": {"name": "r²SCAN, with Bader's analysis of the density", "program": "our DFT code", "known_error": "In our tests on over 100 crystals, our DFT code's and VASP's mean charges of an element differed by 0.01 e in the median, and by about 0.3 e at most, in perchlorates, where our DFT code's match a calculation with all the electrons."}, "notes": ["A Bader charge is not an oxidation state: in a salt it's usually smaller, and in an alloy it also counts how the atoms share the space.", "Our own script averages the atoms' charges, and gives any maximum of the density on a bond between two like atoms of a non-metal or metalloid to those atoms.", "The values leave out spin–orbit coupling."], "structure": {"cell": {"a": 5.896, "b": 5.935, "c": 5.869}, "sites": [["Pt", "4a", 0.0031, 0.2497, 0], ["Ge", "4a", 0.1132, 0.1318, 0.3864], ["S", "4a", 0.1136, 0.637, 0.1109]], "relaxed_in": "r²SCAN", "starting_structure": "a calculated one from the Materials Project"}, "values": {"mean_charges_e": {"Pt": -0.31, "Ge": 0.87, "S": -0.56}, "mean_basin_volumes_Å3": {"Pt": 19.3, "Ge": 13.9, "S": 18.1}}, "ground_state": {"method": "r²SCAN", "program": "our DFT code", "energy_above_hull_meV_per_atom": 0, "magnetic_order": "none"}, "notes_on_the_results": {"notes": ["The remaining notes are on the crystal's structure and ground state.", "At its size, the gap in r²SCAN is typically 20 to 40% too narrow, by our tests, and can be under half the real one."]}, "run_times": {"this_property": ["Our DFT code, r²SCAN single point with Bader charges (12 atoms, 200 k-points): 20 s on 4 vCPUs (AMD EPYC)."]}}